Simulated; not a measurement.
{"formula": "Ce2AgP2N", "space_group": "C2/m", "property": "relaxed structure and formation energy", "method": {"name": "r²SCAN", "program": "dft", "known_error": "On compounds other than oxides and halides in our tests, it missed measured formation enthalpies by 0.06 eV per atom and volumes by 1.6% on average. Its competing phases and elements may have used any of our builds. Put on one zero, their energies agreed within 0.13 meV per atom in nine of ten, but about one magnetic run in fifty ended in another state."}, "notes": ["The hull is built from a list of measured and predicted phases of these elements, in the same method. Most of those were relaxed by a learned potential and then loosely by DFT, which in a few left the potential's cell as it was.", "In our tests the cohesive energies of 22 transition metals missed by 0.4 eV per atom on average, and a compound carries its elements' errors in proportion.", "The states at the Fermi level are averaged over about 0.1 eV.", "A label such as Ce1 counts that element's sites, in the structure's order.", "The formation energy is relative to fcc Ce, fcc Ag, black P (measured enthalpies usually start from red P or else from white P, which lies higher) and N₂ molecules.", "Our list of phases has no other structure of this formula, so none was compared.", "r²SCAN leaves the 4f electron of trivalent Ce at the Fermi level, which can make an insulator a metal. A partly filled 4f shell has several states in r²SCAN, and a calculation can end in one that is up to 0.1 eV per atom above the lowest.", "r²SCAN can give a metal moments that are too large, or that the real one lacks, and can choose the wrong order.", "The moment on Ce is the spin alone, without the orbital moment, which opposes the spin and is usually larger."], "caution": "Some of these results are doubtful; see the notes after them.", "structure": {"cell": {"a": 14.972, "b": 4.255, "c": 9.931, "beta": 130.61}, "sites": [["Ce", "4i", 0.1412, 0, 0.3221], ["Ce", "4i", 0.1742, 0, 0.7293], ["Ag", "4i", 0.4157, 0, 0.1242], ["P", "4i", 0.1537, 0, 0.036], ["P", "4i", 0.4509, 0, 0.5468], ["N", "4i", 0.2758, 0, 0.6268]], "relaxed_in": "r²SCAN", "before_relaxation": {"source": "a calculated one, made by putting other elements into a structure from the Materials Project or the Crystallography Open Database and relaxing it with the learned potential PET-OMat", "space_group": "C2/m", "cell": {"a": 14.909, "b": 4.216, "c": 9.911, "beta": 130.13}, "sites": [["Ce", "4i", 0.1386, 0, 0.3216], ["Ce", "4i", 0.1715, 0, 0.7255], ["Ag", "4i", 0.4117, 0, 0.1207], ["P", "4i", 0.1589, 0, 0.0443], ["P", "4i", 0.453, 0, 0.5512], ["N", "4i", 0.2722, 0, 0.6259]]}}, "values": {"formation_energy_eV_per_atom": -1.229, "energy_above_hull_meV_per_atom": 116, "cohesive_energy_eV_per_atom": 4.96, "band_gap_eV": 0.0, "states_at_fermi_level_per_eV_per_atom": 0.95, "unenhanced_sommerfeld_coefficient_mJ_per_K2_per_mol_of_atoms": 2.24, "density_g_per_cm3": 6.42, "volume_Å3_per_atom": 20.01, "magnetic_order": "ferrimagnetic", "kind_of_order_is_decided_in_this_method": false, "net_moment_μB_per_formula_unit": 0.26, "dimensions_of_bonding": 3, "is_polar": false, "nearest_neighbours_Å": {"P–P": 2.19, "Ce–N": 2.3, "Ag–P": 2.45}, "neighbours": {"Ce1": "3 N (1 at 2.30 and 2 at 2.35 Å), 5 P at 2.97 to 3.61 Å, 2 Ag at 3.34 Å and 5 Ce (2 at 3.56, 1 at 3.74 and 2 at 3.78 Å)", "Ce2": "1 N at 2.32 Å, 7 P at 2.96 to 3.33 Å, 3 Ag (1 at 3.16 and 2 at 3.32 Å) and 3 Ce (1 at 3.74 and 2 at 3.78 Å)", "Ag": "4 P (2 at 2.45, 1 at 2.48 and 1 at 3.42 Å) and 5 Ce (1 at 3.16, 2 at 3.32 and 2 at 3.34 Å) [AgP₃ trigonal plane; 1 more P at 3.87 Å]", "P1": "3 Ag (2 at 2.45 and 1 at 3.42 Å, the nearest two 121° apart) and 5 Ce at 2.96 to 3.42 Å", "P2": "1 P at 2.19 Å, 1 Ag at 2.48 Å (P–P–Ag 112°) and 6 Ce (2 at 2.98, 2 at 3.23 and 2 at 3.33 Å)", "N": "4 Ce (1 at 2.30, 1 at 2.32 and 2 at 2.35 Å)"}, "shortest_distances_of_other_pairs_Å": {"Ag–N": 3.55}, "lowest_mixture_of_other_formulas": [{"formula": "CeP", "space_group": "Fm-3m", "share_of_atoms": 0.545, "formation_energy_eV_per_atom": -1.767, "structure_is_from": "the Materials Project"}, {"formula": "Ce2P3N7", "space_group": "C2/c", "share_of_atoms": 0.182, "formation_energy_eV_per_atom": -1.231, "structure_is_from": "OQMD"}, {"formula": "Ag", "share_of_atoms": 0.167}, {"formula": "Ce2PN4", "space_group": "Pnma", "share_of_atoms": 0.106, "formation_energy_eV_per_atom": -1.49, "structure_is_by_analogy": true}], "energy_above_that_mixture_meV_per_atom": 116}, "notes_on_the_results": {"notes": ["DFT reaches this structure both by itself and after a learned potential has taken the relaxation's first steps. No distortion of lower symmetry was looked for, except any that an order of spins or orbitals brings, so the crystal may be unstable against one.", "Through its 5 P and 3 N, Ce1 shares faces with 6 Ce, edges with 3 Ce and 2 Ag, and corners with 9 Ce and 5 Ag. Through its 7 P and 1 N, Ce2 shares faces with 7 Ce and 3 Ag, edges with 4 Ce, and corners with 9 Ce and 4 Ag. Through its 4 P, Ag shares faces with 3 Ce, edges with 2 Ce and 2 Ag, and corners with 9 Ce and 2 Ag (Ag–P–Ag 121°).", "The magnetic order is undecided, since the lowest states are too close to rank with confidence.", "In its magnetic order, a distortion shifts atoms by up to 0.05 Å, which is averaged out in the structure that is given. Before that averaging, half of Ce1 has 3 N (1 at 2.33 and 2 at 2.39 Å) and half has 3 N (1 at 2.27, 1 at 2.30 and 1 at 2.31 Å)."]}, "run_times": {"relaxation_and_ground_state": ["r²SCAN single point, 3 runs (12 atoms): from 24 s (135 k-points, light settings) to 31 s (40 k-points, spin-polarised) on 4 vCPUs (Intel Xeon), summing to 83 s.", "r²SCAN single point, 18 runs (spin-polarised): from 8 s (12 atoms, 160 k-points, light settings) to 14 min (24 atoms, 240 k-points) on 16 vCPUs, summing to 41 min.", "r²SCAN relaxation, 9 runs (spin-polarised): from 17 s (12 atoms, 81 k-points, 6 steps) to 16 min (24 atoms, 96 k-points, 12 steps) on 16 vCPUs, summing to 46 min.", "r²SCAN single point (24 atoms, 72 k-points, spin-polarised, light settings): 3.4 min on 16 vCPUs (Intel Xeon).", "r²SCAN single point with band energies, 3 runs (24 atoms, 240 k-points, spin-polarised): from 4.2 min (bands at 30 k-points) to 13 min (bands at 76 k-points) on 16 vCPUs, summing to 22 min.", "Together these used 30 vCPU-hours."]}}